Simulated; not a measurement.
{"formula": "Ni3Ga2", "space_group": "R-3m", "property": "relaxed structure and formation energy", "method": {"name": "r²SCAN", "program": "dft", "known_error": "On alloys and other crystals with few anions or none in our tests, it missed measured formation enthalpies by 0.05 eV per atom and volumes by 1.5% on average. Its competing phases and elements may have used any of our builds. Put on one zero, their energies agreed within 0.13 meV per atom in nine of ten, but about one magnetic run in fifty ended in another state."}, "notes": ["A learned potential took the relaxation's first steps, and DFT finished it. No distortion of lower symmetry was looked for, except any that an order of spins or orbitals brings, so the crystal may be unstable against one.", "The hull is built from a list of measured and predicted phases of these elements, in the same method. Most of those were relaxed by a learned potential and then loosely by DFT, which in a few left the potential's cell as it was.", "In our tests the cohesive energies of 22 transition metals missed by 0.4 eV per atom on average, and a compound carries its elements' errors in proportion.", "The states at the Fermi level are averaged over about 0.1 eV.", "A label such as Ni1 counts that element's sites, in the structure's order.", "The formation energy is relative to ferromagnetic fcc Ni and α-Ga.", "Our list of phases has no other structure of this formula, so none was compared."], "structure": {"cell": {"a": 3.951, "c": 12.941}, "sites": [["Ni", "3a", 0, 0, 0], ["Ni", "6c", 0, 0, 0.206], ["Ga", "6c", 0, 0, 0.4002]], "relaxed_in": "r²SCAN", "before_relaxation": {"source": "a calculated one from the Alexandria database", "space_group": "R-3m", "cell": {"a": 4.007, "c": 13.106}, "sites": [["Ni", "3a", 0, 0, 0], ["Ni", "6c", 0, 0, 0.2065], ["Ga", "6c", 0, 0, 0.4004]]}}, "values": {"formation_energy_eV_per_atom": -0.293, "energy_above_hull_meV_per_atom": 78, "cohesive_energy_eV_per_atom": 4.22, "band_gap_eV": 0.0, "states_at_fermi_level_per_eV_per_atom": 0.36, "unenhanced_sommerfeld_coefficient_mJ_per_K2_per_mol_of_atoms": 0.84, "density_g_per_cm3": 8.98, "volume_Å3_per_atom": 11.67, "magnetic_order": "none", "dimensions_of_bonding": 3, "is_polar": false, "nearest_neighbours_Å": {"Ni–Ga": 2.41}, "neighbours": {"Ni1": "6 Ga at 2.44 Å and 8 Ni (2 at 2.67 and 6 at 2.81 Å)", "Ni2": "7 Ga (3 at 2.41, 1 at 2.51 and 3 at 2.91 Å) and 7 Ni (3 at 2.50, 1 at 2.67 and 3 at 2.81 Å)", "Ga": "10 Ni (7 at 2.41 to 2.51 and 3 at 2.91 Å) and 4 Ga (1 at 2.58 and 3 at 2.86 Å)"}, "lowest_mixture_of_other_formulas": [{"formula": "Ni13Ga9", "space_group": "C2/m", "share_of_atoms": 0.733, "formation_energy_eV_per_atom": -0.376, "structure_is_from": "the Materials Project"}, {"formula": "Ni5Ga3", "space_group": "Cmmm", "share_of_atoms": 0.267, "formation_energy_eV_per_atom": -0.359, "structure_is_from": "the Materials Project"}], "energy_above_that_mixture_meV_per_atom": 78}, "notes_on_the_results": {"notes": ["No lower state came from starting with parallel spins."]}, "run_times": {"relaxation_and_ground_state": ["The learned potential PET-OMat, first guess at the structure, which DFT may not use (5 atoms): 7 s on 4 vCPUs (AMD EPYC).", "r²SCAN single point, 5 runs (5 atoms): from 10 s (675 k-points, light settings) to 18 s (1,600 k-points) on 4 vCPUs (Intel Xeon), summing to 70 s.", "r²SCAN relaxation (5 atoms, 675 k-points, 7 steps): 20 s on 4 vCPUs (Intel Xeon).", "r²SCAN single point with band energies (5 atoms, 800 k-points, bands at 434 k-points): 35 s on 4 vCPUs (Intel Xeon).", "Together these used 8.8 vCPU-minutes."]}}